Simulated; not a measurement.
{"formula": "Tl3AlBr6", "space_group": "Cmc2_1", "property": "Bader charges", "method": {"name": "r²SCAN+rVV10, with Bader's analysis of the density", "program": "our DFT code", "known_error": "In our tests on over 100 crystals, our DFT code's and VASP's mean charges of an element differed by 0.01 e in the median, and by about 0.3 e at most, in perchlorates, where our DFT code's match a calculation with all the electrons."}, "notes": ["Sites are numbered by element in the order of the structure's list, and are given only where an element's atoms differ by 0.05 e or more.", "A Bader charge is not an oxidation state: in a salt it's usually smaller, and in an alloy it also counts how the atoms share the space.", "Our own script averages the atoms' charges, and gives any maximum of the density on a bond between two like atoms of a non-metal or metalloid to those atoms.", "The values leave out spin–orbit coupling.", "The remaining notes are on the crystal's structure and ground state.", "Without spin–orbit coupling, the gap in r²SCAN+rVV10 of a halide of Tl or Pb is typically about 10% too narrow.", "With spin–orbit coupling a gap in r²SCAN+rVV10 is usually too narrow, so it needn't be nearer the real one than the gap without."], "caution": "The crystal's structure or ground state is in some doubt; see the notes after the results.", "structure": {"cell": {"a": 11.585, "b": 16.25, "c": 7.775}, "sites": [["Tl", "4a", 0, 0.0988, 0], ["Tl", "8b", 0.1779, 0.4058, 0.0309], ["Al", "4a", 0, 0.2938, 0.5933], ["Br", "4a", 0, 0.2647, 0.3048], ["Br", "4a", 0, 0.4355, 0.6388], ["Br", "8b", 0.1639, 0.2432, 0.7261], ["Br", "8b", 0.17, 0.0113, 0.2701]], "relaxed_in": "r²SCAN+rVV10", "starting_structure": "a calculated one from the Alexandria database"}, "values": {"mean_charges_e": {"Tl": 0.68, "Al": 2.36, "Br": -0.74}, "charges_of_unlike_sites_e": {"Br1": -0.8, "Br2": -0.79, "Br3": -0.78, "Br4": -0.64}, "mean_basin_volumes_Å3": {"Tl": 33.8, "Al": 5.3, "Br": 41.3}}, "ground_state": {"method": "r²SCAN+rVV10", "program": "our DFT code", "energy_above_hull_meV_per_atom": 50, "magnetic_order": "none"}, "notes_on_the_results": {"notes": ["The basins leave out 3% of the cell, where the density is under 0.001 electrons per bohr³.", "The remaining notes are on the crystal's structure and ground state.", "The crystal's relaxation moved far from the starting structure.", "The crystal's strongest bonds, judged by their lengths, formed chains before its relaxation, and now form a three-dimensional network."]}, "run_times": {"this_property": ["Our DFT code, r²SCAN+rVV10 single point with Bader charges (20 atoms, 75 k-points): 28 s on 16 vCPUs (Intel Xeon)."]}}